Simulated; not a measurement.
{"material": "amorphous Si₈₄Al₁₆ oxynitride with 10% N", "family": "silicate glasses and oxynitrides", "design": {"base": "Si", "second": "Al", "second_percent": 16, "third": null, "third_percent": 0, "fourth": null, "fourth_percent": 0, "nitrogen": 10}, "nominal_atomic_percent": {"Al": 5.66, "N": 6.46, "O": 58.18, "Si": 29.7}, "method": "One cell of this glass, which learned potentials quenched from the melt and DFT then relaxed. One cell's values scatter about the glass's. Springs kept the hot anions from pairing. So fast a quench leaves more disorder than a real glass has, and the composition may really crystallise or unmix. VASP then calculated the cells in r²SCAN+rVV10 at one k-point, without spin. A cell counts as relaxed if no force is over 0.15 eV/Å. A learned potential proposes how the ions follow a strain or a field, and directions in which it slides are pinned. That can leave one cell's modulus a fifth too high. The moduli are Voigt's averages, an upper bound. Neighbours are counted within 1.32 times the cation's usual distance to its three nearest anions, and their means are over the cations. The mean bond length averages each kind of bond's median. The formation energy is from the elements' crystals and molecules, whose runs had their own cutoff and k-meshes, with no correction. The electrons' responses are plain r²SCAN's. The spectrum is of independent electrons on a finer mesh, with the empty bands raised by HSE06's shift. Tauc's line is fitted where α is 30,000 to 200,000 per cm, and no gap is given where it ends well below the cells' lowest transitions. The index is at 633 nm, from ε∞ in a finite field, with that spectrum's dispersion.", "check_against_measurements": {"summary": "Against measurements on dense films and bulk glasses of oxides and oxynitrides, this method's mean error, and its root-mean-square error in a change, were: density 1% low and 5% (45 cases); Young's modulus 18% low and 21% (29 cases); index 1% high and 3% (34 cases); dielectric constant κ 3% low and 37% (76 cases); Tauc gap 13% low and 23% (31 cases, and 1 with no value). Over amorphous materials of all sorts, they were 1% high and 2% for 50 bond lengths, and 1% high and 13% for 53 coordination numbers. No formation energy or thermal conductivity was compared.", "properties": {"density": {"bar": "met", "least_change_taken_as_resolved": "12%"}, "Young's modulus": {"bar": "missed, with an error in a change of 21% (23% among films), against a bar of 11% and 64% for predicting no change", "least_change_taken_as_resolved": "26%"}, "refractive index": {"bar": "missed, with an error in a change of 4.1% among films, against a bar of 3.5% and 19% for predicting no change", "least_change_taken_as_resolved": "7%"}, "dielectric constant κ": {"bar": "missed, with an error in a change of 37% (45% among films), against a bar of 15% and 90% for predicting no change", "least_change_taken_as_resolved": "45%"}, "Tauc gap": {"bar": "missed, with an error in a change of 23%, against a bar of 9% and 39% for predicting no change", "least_change_taken_as_resolved": "26%"}, "mean bond length": {"bar": "missed, with an error in a change of 2.7% among films, against a bar of 2% and 22% for predicting no change", "least_change_taken_as_resolved": "4%"}, "mean coordination number": {"bar": "missed, with an error in a change of 13% (15% among films), against a bar of 10% and 69% for predicting no change", "least_change_taken_as_resolved": "17%"}}}, "atoms_in_the_cell": {"Al": 5, "N": 7, "O": 57, "Si": 30}, "density_g_per_cm3": 2.324, "youngs_modulus_gpa": 86.557, "mean_coordination": 4.0, "mean_bond_length_angstrom": 1.653, "formation_energy_ev_per_atom": -2.719, "static_dielectric_constant": 4.383, "refractive_index": 1.527, "tauc_gap_ev": 6.575, "bulk_modulus_gpa": 61.094, "shear_modulus_gpa": 34.243, "electronic_dielectric_constant": 2.302, "hse06_gap_between_levels_at_gamma_ev": 5.214, "failures": [], "structure_from_the_learned_potential": {"cubic_cell_side_angstrom": 11.262, "positions_angstrom": {"Al": [[5.624, 2.68, 1.163], [9.837, 7.041, 1.193], [1.595, 9.286, 8.724], [2.669, 4.043, 10.195], [7.664, 1.601, 2.131]], "N": [[4.759, 10.327, 3.2], [10.05, 6.196, 6.258], [2.351, 0.704, 2.522], [1.64, 3.638, 2.598], [6.06, 1.008, 1.553], [0.262, 1.227, 1.304], [0.311, 8.318, 4.887]], "O": [[10.909, 3.558, 0.021], [8.783, 1.997, 0.571], [0.872, 7.695, 9.074], [8.427, 6.23, 8.071], [7.68, 1.744, 6.37], [4.01, 3.35, 9.406], [6.633, 8.314, 3.539], [4.935, 6.406, 10.088], [2.555, 9.988, 4.479], [7.491, 7.656, 6.047], [0.859, 5.585, 4.46], [8.238, 1.236, 3.688], [2.841, 3.761, 5.028], [7.101, 9.933, 1.689], [5.066, 6.419, 1.491], [1.741, 9.459, 6.985], [4.368, 3.561, 1.864], [9.166, 9.089, 3.411], [10.09, 1.992, 5.273], [1.363, 6.372, 6.799], [9.176, 10.852, 8.758], [10.341, 6.091, 11.185], [10.568, 1.385, 10.03], [4.61, 10.172, 0.507], [7.122, 9.902, 7.361], [0.462, 10.432, 9.342], [9.297, 10.882, 6.122], [6.358, 3.397, 8.006], [4.26, 7.57, 3.807], [4.725, 5.259, 7.686], [11.024, 1.03, 7.537], [5.394, 3.017, 4.564], [6.361, 3.026, 10.919], [4.149, 2.707, 6.898], [5.892, 5.38, 3.731], [9.458, 8.648, 7.413], [5.281, 9.103, 5.656], [3.182, 5.437, 2.98], [8.108, 2.036, 9.134], [8.582, 4.265, 10.459], [2.363, 2.946, 0.429], [5.711, 7.764, 7.951], [3.264, 7.931, 0.337], [1.871, 10.075, 0.694], [8.907, 3.741, 7.255], [10.566, 4.857, 8.857], [3.056, 5.281, 0.315], [10.974, 7.498, 2.356], [3.631, 1.157, 4.814], [1.859, 5.125, 9.16], [3.208, 7.237, 8.302], [0.191, 10.062, 2.708], [6.939, 3.305, 2.329], [0.468, 11.098, 5.277], [3.055, 9.683, 9.635], [8.258, 7.584, 1.486], [7.93, 3.682, 4.628]], "Si": [[10.484, 1.99, 0.211], [7.865, 2.825, 10.524], [1.293, 9.69, 5.496], [3.225, 9.532, 11.192], [8.49, 2.159, 4.985], [4.697, 6.228, 3.054], [2.951, 4.213, 1.608], [1.645, 2.121, 1.817], [5.2, 8.896, 4.055], [4.779, 3.672, 8.037], [1.109, 10.98, 1.772], [3.35, 11.216, 3.755], [10.136, 4.728, 10.417], [4.128, 6.614, 0.189], [6.533, 3.885, 3.817], [10.667, 0.233, 8.918], [8.833, 7.277, 6.868], [2.001, 4.598, 3.958], [6.354, 8.611, 6.749], [0.326, 6.68, 5.605], [7.745, 2.695, 7.681], [4.01, 2.639, 5.306], [10.779, 8.73, 3.381], [1.726, 6.545, 8.385], [8.725, 10.1, 7.419], [7.821, 8.738, 2.532], [4.678, 6.666, 8.48], [10.571, 0.633, 6.04], [9.573, 5.151, 7.609], [5.612, 10.688, 1.695]]}}, "structure_relaxed_by_dft": {"cubic_cell_side_angstrom": 11.24, "positions_angstrom": {"Al": [[5.612, 2.691, 1.148], [9.811, 7.024, 1.182], [1.594, 9.271, 8.716], [2.668, 4.021, 10.181], [7.648, 1.604, 2.115]], "N": [[4.759, 10.325, 3.199], [10.02, 6.174, 6.233], [2.339, 0.7, 2.526], [1.624, 3.633, 2.588], [6.053, 1.016, 1.517], [0.259, 1.224, 1.296], [0.307, 8.305, 4.883]], "O": [[10.907, 3.565, 0.021], [8.764, 2.008, 0.571], [0.872, 7.685, 9.064], [8.393, 6.187, 8.047], [7.669, 1.713, 6.356], [4.028, 3.354, 9.409], [6.596, 8.286, 3.531], [4.93, 6.393, 10.072], [2.56, 9.945, 4.462], [7.461, 7.636, 6.028], [0.854, 5.575, 4.455], [8.214, 1.231, 3.673], [2.831, 3.739, 5.017], [7.091, 9.916, 1.695], [5.055, 6.415, 1.499], [1.723, 9.445, 6.979], [4.356, 3.544, 1.875], [9.133, 9.056, 3.421], [10.077, 1.994, 5.247], [1.353, 6.356, 6.792], [9.167, 10.832, 8.729], [10.327, 6.1, 11.142], [10.533, 1.407, 9.996], [4.589, 10.144, 0.522], [7.114, 9.895, 7.327], [0.469, 10.426, 9.338], [9.305, 10.849, 6.096], [6.367, 3.416, 7.971], [4.224, 7.565, 3.809], [4.718, 5.257, 7.663], [11.011, 1.035, 7.512], [5.384, 2.99, 4.553], [6.354, 3.077, 10.899], [4.153, 2.702, 6.896], [5.87, 5.375, 3.751], [9.432, 8.614, 7.4], [5.251, 9.093, 5.653], [3.172, 5.423, 2.986], [8.066, 2.002, 9.119], [8.593, 4.252, 10.397], [2.364, 2.928, 0.428], [5.707, 7.76, 7.947], [3.239, 7.908, 0.332], [1.858, 10.048, 0.699], [8.92, 3.694, 7.245], [10.577, 4.854, 8.817], [3.053, 5.267, 0.319], [10.941, 7.466, 2.354], [3.61, 1.14, 4.828], [1.871, 5.113, 9.15], [3.203, 7.231, 8.281], [0.167, 10.04, 2.701], [6.927, 3.308, 2.329], [0.497, 11.093, 5.249], [3.051, 9.671, 9.616], [8.231, 7.544, 1.494], [7.913, 3.679, 4.637]], "Si": [[10.465, 1.999, 0.207], [7.847, 2.83, 10.493], [1.297, 9.668, 5.481], [3.21, 9.51, 11.176], [8.47, 2.15, 4.972], [4.681, 6.225, 3.064], [2.944, 4.207, 1.614], [1.643, 2.114, 1.807], [5.171, 8.89, 4.05], [4.784, 3.671, 8.03], [1.098, 10.956, 1.777], [3.343, 11.191, 3.751], [10.143, 4.731, 10.376], [4.118, 6.6, 0.195], [6.514, 3.879, 3.82], [10.653, 0.247, 8.896], [8.801, 7.243, 6.85], [1.987, 4.581, 3.955], [6.335, 8.602, 6.734], [0.318, 6.668, 5.596], [7.735, 2.671, 7.664], [4.001, 2.622, 5.307], [10.747, 8.702, 3.378], [1.724, 6.53, 8.374], [8.717, 10.074, 7.392], [7.793, 8.708, 2.533], [4.673, 6.659, 8.466], [10.568, 0.639, 6.01], [9.558, 5.123, 7.581], [5.607, 10.679, 1.688]]}}, "run_times": ["melt and quench on the learned potential PET-MAD-S 1.6 (with VASP's single points, to correct its pressure), 6 runs (99 atoms): 5,184 to 7,441 s each on 4 vCPUs (AMD EPYC).", "r²SCAN+rVV10 relaxation in VASP, 6 runs (99 atoms): 277 to 440 s each on 16 vCPUs (AMD EPYC, Intel Xeon).", "r²SCAN response to a field in VASP, 4 runs (99 atoms): 747 to 1,707 s each on 16 vCPUs (AMD EPYC, Intel Xeon).", "r²SCAN response to a field in VASP (again, by damped steps, as the Born charges had missed their sum rule) (99 atoms): 1,882 s on 16 vCPUs (AMD EPYC).", "r²SCAN+rVV10 force constants in VASP, 4 runs (99 atoms): 494 to 765 s each on 16 vCPUs (AMD EPYC).", "r²SCAN+rVV10 elastic constants in VASP, 6 runs (99 atoms): 658 to 1,264 s each on 16 vCPUs (AMD EPYC, Intel Xeon).", "HSE06 levels in VASP, 4 runs (99 atoms): 141 to 241 s each on 16 vCPUs (AMD EPYC, Intel Xeon).", "r²SCAN optical spectrum in VASP, 4 runs (99 atoms): 470 to 830 s each on 16 vCPUs (AMD EPYC, Intel Xeon)."]}